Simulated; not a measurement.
{"formula": "V4CNS2", "space_group": "P-3m1", "property": "altermagnetism and spin splitting", "method": {"name": "r²SCAN", "program": "dft", "known_error": "Its classing of a given order agreed with a second analysis for all 137 antiferromagnets in our tests, so it is as sure as the calculated order and structure."}, "notes": ["The remaining notes are on the crystal's structure and ground state.", "r²SCAN can give a metal moments that are too large, or that the real one lacks, and can choose the wrong order."], "values": {"is_altermagnet": false, "largest_spin_moment_within_a_sphere_μB": 1.39}, "structure": {"cell": {"a": 3.154, "c": 10.682}, "sites": [["V", "2d", "1/3", "2/3", 0.0911], ["V", "2d", "1/3", "2/3", 0.408], ["C", "1a", 0, 0, 0], ["N", "1b", 0, 0, 0.5], ["S", "2d", "1/3", "2/3", 0.753]], "relaxed_in": "r²SCAN", "starting_structure": "a calculated one from the Open Quantum Materials Database"}, "ground_state": {"method": "r²SCAN", "program": "dft", "energy_above_hull_meV_per_atom": 158, "magnetic_order": "antiferromagnetic"}, "notes_on_the_results": {"notes": ["In the calculated order, spins are opposed in all of the V2–V2 pairs at 2.68 Å and in none at 3.15 Å. An element's sites are numbered as they come in the structure. The real crystal's pattern can be another.", "It isn't an altermagnet, since a translation takes one spin's atoms to the other's, which makes the two spins' bands the same at every k-point. None of the orders that were searched is one."]}}